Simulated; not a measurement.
{"material": "amorphous SiO₂/largely crystalline HfO₂ with an oxide layer of 50% Cs and 50% Tl", "family": "dipole layers between amorphous silica and largely crystalline hafnia", "design": {"dopant": "Tl", "codopant": "Cs", "share": 50}, "added_cations_1e14_per_cm2": {"Cs": 3.63, "Tl": 3.63}, "method": "Learned potentials made this structure. NEP89 quenched the two films, and PET-MAD relaxed them, and then, with every mass set to 25 u, melted the middle of the stack at 5000 K, held it at 3200 K for 4.5 ps, cooled it to 1400 K in 9 ps and then to 100 K, and relaxed it. r²SCAN at 500 eV (PAW, Γ point, dipole correction) then relaxed it for up to 12 steps, towards 0.12 eV/Å. Atoms tagged 0 stayed where the potentials put them, and those tagged 2 moved as one body. The undoped stacks' and crystalline oxides' values were calculated beforehand in the DFT code, with the same PAW files. A threshold shift is the vacuum step of a blank, which is the same stack with a layer of HfO₂, less this stack's.", "check_against_measurements": "This method missed its check: for six elements, differences between mean shifts were 0.32 V off, where 0.25 was allowed and predicting no change gives 0.44. That supports a large change's direction, and not its size. The other quantities are unchecked. No measured shift was compared for Cs. No measured shift was compared for Tl.", "limits": "There is no silicon channel, gate metal or fixed charge, and the layer was put at the interface by hand. The potentials have no explicit long-range electrostatics. PET-MAD's energies favour large dipoles more than r²SCAN's do, so it probably exaggerates differences between layers. The slab's free faces can set its gap. The melt's height is fixed by an assumed volume for each oxide, which the added thickness mostly repeats.", "note": "This is one small glass. Its step scatters from glass to glass by 0.6 to 1.2 V, depending on the layer, so only the mean of many is a prediction. A state's shares are as the DFT code divides it among the atoms, and another division would give other shares.", "zero_of_the_shifts": "The blank only adds HfO₂ to HfO₂, which should shift nothing, yet its vacuum step lies 0.26 ± 0.05 V from that of the stack with no layer, for an unknown cause. So the zero of these shifts is unsure by about that much, and those from the blank were mostly more negative than the measured ones.", "threshold_shift_of_all_cells_V": {"mean": -1.722, "standard_error": 0.103, "cells": 122, "mean_from_the_stack_with_no_layer": -1.457}, "r2SCAN": {"vacuum_step_hafnia_less_silica_eV": -1.718, "slab_gap_eV": 2.86, "highest_filled_state_shares": {"Si": 0.01, "O": 0.57, "Hf": 0.02, "Cs": 0.01, "Tl": 0.39}, "lowest_empty_state_shares": {"Si": 0.01, "O": 0.32, "Hf": 0.1, "Cs": 0.06, "Tl": 0.52}, "threshold_shift_V": -0.061, "largest_force_left_eV_per_angstrom": 0.094, "dopants": {"Cs": {"effective_coordination_number": 5.54, "oxygen_bond_angstrom": 3.124, "share_of_its_oxygens_on_Si": 0.56, "share_of_its_oxygens_on_Hf": 0.44}, "Tl": {"effective_coordination_number": 2.28, "oxygen_bond_angstrom": 2.417, "share_of_its_oxygens_on_Si": 0.44, "share_of_its_oxygens_on_Hf": 0.56}}, "Si_O_Si_bridges": 47, "oxygens_on_one_Si": 3, "O_O_bonds": 0}, "structure_from_the_learned_potentials": {"cell_angstrom": [10.5, 10.5, 30.0], "elements": "Si O O Si O O O O O O O O O O Si O O O O Si O Si O Si O O O Si O O Si O Si Si O O O O O Si O O Si Si Si Si Si O O O O O O Si Si O O O Si Si Si Si O O O O O O Si Si O O O O O Hf O O Hf Hf O O O Hf Hf O Hf O Hf O O Hf O O O O O O O O O O Hf Hf O Hf O Hf Hf Hf O O Hf O O O O O O O O Hf O O O O O O Hf O O Hf O Hf Hf O Hf O Hf Hf Hf O O O Cs O O O Tl Cs Cs Tl Tl Tl O Cs", "tags": "011000001100101101111111010100100110011011101011111001101100001100000110122221121212221222111222221221211121111121112211121121211222111122212122111111111111", "positions_angstrom": [[5.218, 5.362, 8.055], [1.474, 6.165, 11.576], [7.997, 3.886, 9.341], [4.324, 3.213, 6.166], [1.137, 1.319, 5.982], [6.629, 0.207, 6.185], [0.399, 10.289, 8.136], [4.559, 6.758, 7.496], [2.467, 4.355, 9.915], [2.129, 1.2, 13.214], [2.836, 3.386, 5.524], [2.194, 7.564, 6.712], [0.917, 8.062, 9.861], [7.838, 1.337, 8.302], [1.5, 3.134, 9.427], [9.646, 6.003, 10.147], [4.456, 1.588, 6.295], [9.185, 9.314, 9.98], [5.888, 6.893, 11.907], [9.009, 1.561, 12.182], [5.454, 5.429, 9.643], [4.504, 9.752, 9.486], [4.105, 0.432, 10.579], [6.377, 3.139, 13.057], [0.028, 6.51, 5.564], [9.326, 10.463, 12.444], [10.154, 7.907, 7.717], [0.256, 6.951, 10.876], [5.563, 3.87, 5.29], [4.366, 4.037, 7.589], [1.455, 2.232, 12.257], [4.326, 9.26, 6.344], [7.028, 4.199, 5.992], [9.372, 4.732, 9.138], [10.108, 7.921, 12.018], [3.38, 8.829, 8.708], [7.637, 2.713, 6.2], [5.368, 8.67, 10.302], [6.164, 2.143, 10.153], [1.472, 2.885, 6.261], [3.968, 5.298, 11.824], [7.661, 8.425, 12.027], [6.053, 8.728, 11.846], [0.607, 7.782, 6.394], [2.473, 4.882, 11.448], [0.201, 0.11, 6.515], [9.018, 9.093, 11.611], [5.168, 2.125, 12.532], [10.341, 2.348, 12.617], [7.783, 2.235, 13.002], [6.217, 3.587, 14.566], [1.792, 2.91, 7.852], [9.182, 0.542, 6.204], [5.504, 5.496, 11.259], [7.669, 2.296, 9.586], [9.522, 5.233, 7.613], [6.416, 10.462, 11.674], [1.608, 1.99, 10.588], [10.381, 8.952, 8.949], [7.81, 1.194, 6.7], [5.103, 0.162, 6.736], [3.623, 8.076, 7.283], [10.488, 3.65, 9.502], [8.754, 1.712, 10.614], [5.194, 0.178, 8.344], [0.514, 9.245, 5.68], [6.644, 5.122, 7.287], [0.252, 3.848, 5.788], [9.777, 5.136, 6.026], [5.444, 1.154, 11.246], [1.964, 3.782, 12.491], [8.309, 4.967, 5.304], [5.424, 9.594, 19.145], [5.421, 8.471, 22.885], [5.422, 5.752, 22.701], [1.924, 7.007, 24.282], [1.924, 5.753, 22.701], [0.192, 1.963, 20.662], [8.779, 5.903, 20.526], [5.419, 1.751, 24.274], [7.213, 9.86, 21.023], [3.669, 0.458, 24.639], [2.025, 2.141, 18.921], [7.17, 9.589, 23.171], [0.172, 4.344, 23.188], [1.918, 3.226, 22.892], [7.131, 3.224, 19.451], [7.168, 2.899, 24.708], [8.918, 1.752, 24.276], [8.921, 3.23, 22.895], [8.938, 10.067, 18.958], [3.681, 3.198, 19.429], [7.142, 1.864, 20.886], [7.17, 8.153, 24.704], [1.914, 0.503, 22.687], [8.925, 5.758, 22.707], [8.918, 0.504, 22.688], [1.923, 8.474, 22.884], [0.127, 3.494, 17.1], [0.169, 2.898, 24.71], [5.419, 0.501, 22.686], [7.246, 8.264, 17.296], [3.671, 4.341, 23.181], [1.892, 0.761, 20.533], [0.147, 4.985, 20.886], [3.532, 8.58, 19.216], [3.673, 8.155, 24.703], [2.028, 5.875, 20.553], [5.384, 5.817, 20.631], [0.151, 3.394, 18.954], [3.837, 7.061, 20.569], [3.664, 4.525, 21.065], [5.422, 7.005, 24.283], [3.999, 7.584, 17.658], [3.695, 1.846, 20.868], [5.424, 2.036, 18.956], [7.168, 0.457, 24.643], [3.674, 5.71, 24.656], [5.386, 4.559, 19.067], [0.198, 9.909, 20.968], [3.645, 9.855, 21.033], [3.672, 9.59, 23.167], [8.805, 2.203, 18.969], [2.006, 9.97, 18.918], [7.172, 5.71, 24.661], [2.092, 4.634, 19.023], [8.922, 8.476, 22.893], [9.263, 7.572, 19.614], [8.985, 0.816, 20.563], [5.422, 3.226, 22.889], [0.179, 5.711, 24.664], [1.918, 1.751, 24.275], [7.142, 4.571, 21.076], [5.42, 0.588, 20.561], [7.385, 8.728, 19.158], [6.891, 7.01, 20.178], [0.173, 9.592, 23.169], [0.166, 0.457, 24.644], [8.924, 7.008, 24.289], [0.193, 8.871, 18.904], [7.171, 4.344, 23.186], [0.134, 8.6, 17.017], [3.669, 2.899, 24.704], [0.176, 8.154, 24.703], [0.785, 0.99, 15.833], [8.709, 4.677, 19.005], [1.578, 7.463, 19.481], [6.435, 4.353, 11.951], [5.816, 6.318, 16.954], [1.702, 6.046, 16.377], [2.39, 9.165, 12.372], [8.884, 7.885, 15.632], [8.342, 4.24, 15.64], [4.732, 6.796, 14.051], [5.139, 8.889, 13.188], [5.331, 0.502, 15.219]]}, "structure_after_r2SCAN": {"cell_angstrom": [10.5, 10.5, 30.0], "elements": "Si O O Si O O O O O O O O O O Si O O O O Si O Si O Si O O O Si O O Si O Si Si O O O O O Si O O Si Si Si Si Si O O O O O O Si Si O O O Si Si Si Si O O O O O O Si Si O O O O O Hf O O Hf Hf O O O Hf Hf O Hf O Hf O O Hf O O O O O O O O O O Hf Hf O Hf O Hf Hf Hf O O Hf O O O O O O O O Hf O O O O O O Hf O O Hf O Hf Hf O Hf O Hf Hf Hf O O O Cs O O O Tl Cs Cs Tl Tl Tl O Cs", "tags": "011000001100101101111111010100100110011011101011111001101100001100000110122221121212221222111222221221211121111121112211121121211222111122212122111111111111", "positions_angstrom": [[5.218, 5.362, 8.055], [1.551, 6.273, 11.572], [7.973, 3.903, 9.34], [4.324, 3.213, 6.166], [1.137, 1.319, 5.982], [6.629, 0.207, 6.185], [0.399, 10.289, 8.136], [4.559, 6.758, 7.496], [2.367, 4.41, 9.883], [2.092, 1.376, 13.326], [2.836, 3.386, 5.524], [2.194, 7.564, 6.712], [0.922, 8.087, 9.86], [7.838, 1.337, 8.302], [1.471, 3.13, 9.421], [9.714, 5.963, 10.149], [4.456, 1.588, 6.295], [9.167, 9.296, 9.963], [5.768, 6.876, 11.921], [8.945, 1.536, 12.172], [5.46, 5.411, 9.647], [4.518, 9.734, 9.467], [4.112, 0.394, 10.574], [6.339, 3.087, 13.071], [0.028, 6.51, 5.564], [9.271, 10.433, 12.424], [10.154, 7.907, 7.717], [0.275, 6.966, 10.868], [5.563, 3.87, 5.29], [4.366, 4.037, 7.589], [1.393, 2.312, 12.284], [4.326, 9.26, 6.344], [7.028, 4.199, 5.992], [9.371, 4.71, 9.129], [10.075, 7.905, 12.006], [3.38, 8.829, 8.708], [7.637, 2.713, 6.2], [5.406, 8.632, 10.221], [6.132, 2.163, 10.123], [1.472, 2.885, 6.261], [3.969, 5.14, 11.791], [7.616, 8.352, 11.964], [6.021, 8.72, 11.778], [0.607, 7.782, 6.394], [2.437, 4.912, 11.416], [0.201, 0.11, 6.515], [8.968, 9.064, 11.584], [5.154, 2.07, 12.502], [10.277, 2.328, 12.6], [7.739, 2.191, 13.027], [6.074, 3.519, 14.571], [1.792, 2.91, 7.852], [9.182, 0.542, 6.204], [5.498, 5.447, 11.27], [7.643, 2.31, 9.571], [9.522, 5.233, 7.613], [6.467, 10.441, 11.556], [1.616, 2.023, 10.628], [10.381, 8.952, 8.949], [7.81, 1.194, 6.7], [5.103, 0.162, 6.736], [3.623, 8.076, 7.283], [10.434, 3.566, 9.459], [8.706, 1.715, 10.611], [5.194, 0.178, 8.344], [0.514, 9.245, 5.68], [6.644, 5.122, 7.287], [0.252, 3.848, 5.788], [9.777, 5.136, 6.026], [5.46, 1.132, 11.205], [1.803, 3.887, 12.468], [8.309, 4.967, 5.304], [4.169, 10.023, 18.91], [4.161, 8.939, 22.619], [4.162, 6.22, 22.434], [0.664, 7.474, 24.016], [0.663, 6.221, 22.434], [-1.063, 2.416, 20.398], [7.518, 6.337, 20.246], [4.159, 2.219, 24.008], [5.962, 10.31, 20.763], [2.409, 0.926, 24.372], [0.758, 2.592, 18.653], [5.91, 10.057, 22.905], [-1.089, 4.812, 22.922], [0.658, 3.694, 22.626], [5.869, 3.647, 19.169], [5.907, 3.366, 24.442], [7.658, 2.219, 24.01], [7.66, 3.697, 22.629], [7.684, 10.506, 18.691], [2.421, 3.639, 19.166], [5.874, 2.308, 20.613], [5.91, 8.621, 24.438], [0.654, 0.971, 22.421], [7.665, 6.225, 22.44], [7.657, 0.972, 22.421], [0.663, 8.941, 22.618], [-1.141, 3.918, 16.841], [-1.092, 3.366, 24.444], [4.159, 0.968, 22.42], [5.983, 8.736, 17.048], [2.41, 4.809, 22.915], [0.63, 1.205, 20.267], [-1.107, 5.418, 20.605], [2.262, 9.043, 18.922], [2.412, 8.623, 24.437], [0.777, 6.322, 20.272], [4.137, 6.24, 20.369], [-1.105, 3.834, 18.712], [2.61, 7.48, 20.206], [2.4, 4.973, 20.804], [4.161, 7.473, 24.017], [2.682, 8.162, 17.295], [2.427, 2.299, 20.606], [4.154, 2.454, 18.699], [5.907, 0.924, 24.377], [2.414, 6.178, 24.389], [4.12, 4.976, 18.815], [-1.061, 10.367, 20.716], [2.372, 10.305, 20.771], [2.412, 10.057, 22.901], [7.56, 2.642, 18.725], [0.735, 10.435, 18.646], [5.912, 6.178, 24.395], [0.844, 5.09, 18.744], [7.662, 8.944, 22.627], [8.006, 8.013, 19.369], [7.724, 1.254, 20.293], [4.161, 3.693, 22.623], [-1.081, 6.178, 24.398], [0.657, 2.219, 24.009], [5.894, 5.0, 20.804], [4.155, 1.027, 20.29], [6.14, 9.161, 18.907], [5.634, 7.43, 19.898], [-1.088, 10.059, 22.903], [-1.094, 0.924, 24.378], [7.664, 7.476, 24.023], [-1.065, 9.301, 18.633], [5.91, 4.811, 22.92], [-1.056, 9.006, 16.77], [2.408, 3.367, 24.438], [-1.084, 8.622, 24.436], [-0.04, 1.362, 15.677], [7.45, 5.122, 18.72], [0.326, 7.925, 19.248], [6.444, 4.326, 11.984], [4.581, 6.815, 16.78], [0.585, 6.579, 16.0], [2.22, 9.425, 12.261], [7.618, 8.701, 15.259], [7.585, 5.062, 15.575], [4.181, 6.981, 13.762], [5.032, 8.985, 13.044], [4.479, 0.755, 15.18]]}, "run_times": ["melt and quench of 2 cells with the learned potential PET-MAD, 64 runs (156 atoms): 1,880 to 4,487 s each on 4 vCPUs (AMD EPYC, Intel Xeon).", "r²SCAN relaxation, 124 runs (156 atoms): 123 to 1,184 s each on 16 vCPUs (AMD EPYC, Intel Xeon).", "HSE06 single point, 4 runs (156 atoms): 455 to 1,571 s each on 16 vCPUs (AMD EPYC, Intel Xeon)."]}